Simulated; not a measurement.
{"formula": "SrCaSb", "space_group": "I4/mmm", "property": "refractive index and optical absorption", "method": {"name": "r²SCAN+rVV10 by independent particles, moved to HSE06's gap, without excitons, local fields, phonons or spin–orbit coupling", "program": "dft", "known_error": "In our tests on 54 crystals with direct gaps over 1.2 eV, it missed the refractive index measured below the gap by 3% on average, while Abbe numbers were about a quarter too high, and absorption near the edge was often only half the measured."}, "notes": ["Coordinates of k are in the reciprocal axes of the conventional cell."], "caution": "Some of these results are doubtful; see the notes after them.", "values": {"refractive_index_at_long_wavelengths": 3.26, "electronic_permittivity": 10.6, "refractive_index_at_589_nm": 2.67, "refractive_index_at_589_nm_by_polarisation": {"across c": 2.95, "along c": 2.06}, "birefringence_at_long_wavelengths": 0.076, "birefringence_at_589_nm": 0.883, "abbe_number": null, "onset_of_direct_absorption_at_1_per_μm_eV": 0.75, "onset_above_band_gap_eV": 0.16, "onset_of_direct_absorption_at_10_per_μm_eV": 1.61, "direct_absorption_at_589_nm_per_μm": 11, "efficiency_of_an_ideal_solar_cell_0.5_μm_thick_by_direct_absorption_percent": 16.9}, "structure": {"cell": {"a": 4.866, "c": 17.274}, "sites": [["Sr", "4e", 0, 0, 0.1744], ["Ca", "4c", 0, 0.5, 0], ["Sb", "4e", 0, 0, 0.3692]], "relaxed_in": "r²SCAN+rVV10", "starting_structure": "a calculated one from the Alexandria database"}, "ground_state": {"method": "r²SCAN+rVV10", "program": "dft", "energy_above_hull_meV_per_atom": 0, "magnetic_order": "none"}, "notes_on_the_results": {"notes": ["Every transition is moved up by 0.37 eV, which makes the least direct gap 0.73 eV, as in HSE06. The band gap in HSE06 is 0.59 eV, and without phonons nothing is absorbed between the two.", "The transition across r²SCAN+rVV10's least direct gap, at the zone-boundary point k = (0.5, 0.5, 0.5), is weak: its Kane energy 2|p|²/m is 0.06 eV, as a mean over polarisations (0.00 across c and 0.18 along c). The first transition at that point whose mean Kane energy is 1 eV or more lies 2.36 eV higher.", "The polarisations' onsets lie close together: their spread, from where one reaches 1 per μm to where all do, is 0.02 eV.", "Up to 8 eV, the mean ε₂, smoothed, has peaks of 4.5 at 1.0 eV, 7.9 at 1.9 eV, 17 at 3.4 eV and 6.4 at 6.4 eV.", "Light of 589 nm lies above the direct gap, so the index there is the real part of a complex one, which we haven't tested and which can change fast with the wavelength. The mean index doesn't rise from 656 nm to 486, where it is 3.74 and 3.10, so it has no Abbe number.", "Sunlight (AM1.5G) offers 62.9 mA/cm² above the band gap of 0.59 eV, of which a film 500 nm thick on a mirror, with no reflection at its front, absorbs 57.9 by direct transitions. With only the radiative loss of a perfect absorber with that gap, a film's efficiency would be 16.9%. That is as uncertain as the absorption near the edge.", "The shift exceeds the gap that it corrects, so the strength of the absorption near the edge is uncertain. If p, d or f levels of Sb form a band edge, spin–orbit coupling mixes them, which can brighten a weak or forbidden transition, though not one that parity forbids.", "The onsets share the error of HSE06's gap. In our tests on 27 semiconductors to which it gave under 1 eV, HSE06 missed the measured gap by 0.2 eV on average.", "The remaining notes are on the crystal's structure and ground state.", "In r²SCAN+rVV10, a gap as narrow as this crystal's is often half the real one, or less."]}, "run_times": {"this_property": ["HSE06 single point with band energies (6 atoms, 64 k-points, bands at 4 k-points): 17 s on 16 vCPUs (AMD EPYC).", "r²SCAN+rVV10 single point with independent-particle optics, 2 runs (6 atoms, 147 k-points): 19 s (1 k-point for the optics, 29 empty bands) and 66 s (56 empty bands) on 4 vCPUs (AMD EPYC).", "Together these used 10 vCPU-minutes."]}}